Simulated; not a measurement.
{"formula": "Sc2Au2Sn", "space_group": "P4/mbm", "property": "electric field gradients and quadrupole couplings", "method": {"name": "r²SCAN", "program": "dft", "known_error": "These runs use's own PAW data, which differ from the ground state's."}, "notes": ["The gradients are for atoms at rest. Vzz is the tensor's principal value of largest size. A coupling is the size of eQVzz/h, for the isotope's tabulated quadrupole moment Q (Stone, IAEA, INDC(NDS)-0833, 2021).", "Spin–orbit coupling is left out, which can move the gradients at and beside Au and Sn. In our tests it moved some heavy elements' by next to nothing, and Bi's in Bi₂Se₃ by over half.", "The remaining notes are on the crystal's structure and ground state.", "A real form can lie above another if it is made at high pressure or temperature. DFT can also misrank two forms, as r²SCAN puts rutile above anatase, and hcp Co above bcc."], "caution": "Some of these results are doubtful; see the notes after them.", "values": {"sites": {"Sc": {"Vzz_1e21_V_per_m2": 3.23, "asymmetry": 0.92, "isotope": "45Sc", "quadrupole_coupling_size_MHz": 17.2, "highest_NQR_line_MHz": 3.35}, "Au": {"Vzz_1e21_V_per_m2": -13.1, "asymmetry": 0.02, "Vzz_axis": "at right angles to c (towards a neighbouring Au)", "isotope": "197Au", "quadrupole_coupling_size_MHz": 173, "highest_NQR_line_MHz": 86.6}, "Sn": {"Vzz_1e21_V_per_m2": 4.22, "asymmetry": 0.0}}}, "structure": {"cell": {"a": 7.608, "c": 3.516}, "sites": [["Sc", "4g", 0.1671, 0.6671, 0], ["Au", "4h", 0.3701, 0.8701, 0.5], ["Sn", "2b", 0, 0, 0.5]], "relaxed_in": "r²SCAN", "starting_structure": "a calculated one from the Materials Project"}, "ground_state": {"method": "r²SCAN", "program": "dft", "energy_above_hull_meV_per_atom": 50, "magnetic_order": "none"}, "notes_on_the_results": {"notes": ["Among the atoms of Au, Vzz lies along 2 different directions.", "By Löwdin's projections in the DFT code, Au's d orbitals hold 9.58 electrons, and dxy + dx²−y² − (dxz + dyz)/2 − dz² is +0.02, with z along the axis of Vzz. These counts move charge from anions to cations, so they compare only between sites with like neighbours, and to about 0.03 electron. A positive imbalance makes Vzz more positive, but uneven p orbitals, which aren't counted, often outweigh it.", "The gradient at Au is less sure than the known error says. Those of linear gold(I) were 11 to 38% too small, and those of square-planar gold(III) up to 1.9 mm/s off, most of all where the measured one is near zero.", "At Sc and Sn, a coarser mesh of k-points may change the gradient by up to a quarter, or by 0.04 × 10²¹ V/m² where it is small.", "Where the asymmetry is near 1, Vzz's sign and axis say little.", "The remaining notes are on the crystal's structure and ground state.", "Another structure of this formula, one from the Materials Project in space group P4_2/mnm, lies 17 meV per atom below the crystal."]}, "run_times": {"this_property": ["r²SCAN single point with electric field gradients (10 atoms, 1,944 k-points): 2.0 min on 4 vCPUs (Intel Xeon).", "r²SCAN single point with electric field gradients on a coarser k-mesh as a check (10 atoms, 900 k-points): 64 s on 4 vCPUs (Intel Xeon).", "r²SCAN single point (10 atoms, 448 k-points): 18 s on 4 vCPUs (AMD EPYC).", "Together these used 13 vCPU-minutes."]}}